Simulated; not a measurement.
{"formula": "CuH4P2O6", "space_group": "P2_1/c", "property": "effective masses", "method": {"name": "r²SCAN without spin–orbit coupling or phonons, as the bare bands' conductivity masses, averaged over each edge's carriers at 300 K", "program": "The DFT code and BoltzTraP2 26.3.1"}, "notes": ["A carrier's mass is the harmonic mean over directions.", "The distance to the next band is the least at one k-point, among the states within 0.1 eV of the edge.", "The moments are held in their order, which a real crystal may have lost at 300 K. Another order, even of nearly the same energy, can halve or double a heavy mass.", "Values are capped at 50 mₑ. A heavier mass is only rough, and the interpolation's noise can make it far too light.", "The remaining notes are on the crystal's structure and ground state.", "r²SCAN binds monovalent Cu in oxides too weakly against divalent Cu and the metal, by about 0.1 eV for each Cu atom in our test against measurement. So it makes Cu₂O unstable against CuO and Cu, though the real one is stable.", "r²SCAN can choose the wrong magnetic order, or give one to a crystal that really has none."], "caution": "Some of these results are doubtful; see the notes after them.", "values": {"electron_mass_mₑ": 38, "electron_masses_by_direction_mₑ": {"along c": 14, "along b": "over 50", "normal to the bc plane": "over 50"}, "electron_density_of_states_mass_mₑ": 17, "effective_density_of_conduction_states_at_300_K_per_cm3": 1.8e+21, "distance_to_the_next_conduction_band_of_its_spin_eV": 0.0, "hole_mass_mₑ": 5.6, "hole_masses_by_direction_mₑ": {"along b": 2.4, "along c": 8.3, "normal to the bc plane": "over 50"}, "hole_density_of_states_mass_mₑ": 5.2, "effective_density_of_valence_states_at_300_K_per_cm3": 3e+20, "distance_to_the_next_valence_band_of_its_spin_eV": 0.0}, "structure": {"cell": {"a": 7.506, "b": 9.961, "c": 7.426, "beta": 99.48}, "sites": [["Cu", "4e", 0.1932, 0.0823, 0.0701], ["H", "4e", 0.0115, 0.6212, 0.9195], ["H", "4e", 0.255, 0.6482, 0.3426], ["H", "4e", 0.3748, 0.0861, 0.4662], ["H", "4e", 0.4743, 0.6806, 0.633], ["P", "4e", 0.0362, 0.7034, 0.7734], ["P", "4e", 0.453, 0.0683, 0.7712], ["O", "4e", 0.027, 0.6161, 0.6031], ["O", "4e", 0.1011, 0.1843, 0.2537], ["O", "4e", 0.236, 0.7464, 0.3228], ["O", "4e", 0.3142, 0.0074, 0.877], ["O", "4e", 0.356, 0.1253, 0.585], ["O", "4e", 0.4007, 0.0316, 0.26]], "relaxed_in": "r²SCAN", "starting_structure": "a measured one from the Crystallography Open Database"}, "ground_state": {"method": "r²SCAN", "program": "dft", "energy_above_hull_meV_per_atom": 98, "magnetic_order": "antiferromagnetic"}, "notes_on_the_results": {"notes": ["Electrons: 14.4 mₑ along c, 110 along b and over 4100 normal to the bc plane, with a harmonic mean of 38.0. Their density-of-states mass, with all bands and valleys, is 17.0 mₑ. At the edge's own wavevector, the next band of its spin lies 0.01 eV higher. Among the states within 0.1 eV of the edge, that vertical distance falls to zero.", "Holes: 2.43 mₑ along b, 8.35 along c and over 940 normal to the bc plane, with a harmonic mean of 5.64. Their density-of-states mass, with all bands and valleys, is 5.24 mₑ. At the edge's own wavevector, the next band of its spin lies 0.18 eV lower. Among the states within 0.1 eV of the edge, that vertical distance falls to zero.", "The gap of these bands, 1.79 eV, is well under HSE06's, 4.47, but HSE06 can overstate the gaps of such compounds, so either may be the nearer.", "The magnetic cell is twice as large as the crystal's primitive cell. That folds the bands, so the next band can be the same one, brought from another wavevector.", "The remaining notes are on the crystal's structure and ground state.", "Without a U, the gap in r²SCAN of a compound with moments on an open d shell can be several times too narrow."], "on_the_method": {"known_error": "We have no test on magnets or on bands as narrow as its electrons' and holes', whose masses depend strongly on the functional, and whose real carriers often hop as small polarons."}}, "run_times": {"this_property": ["r²SCAN single point with band energies, 8 runs (104 atoms, 40 k-points, spin-polarised): from 71 s (bands at 2 k-points) to 7.4 min (bands at 160 k-points) on 16 vCPUs (AMD EPYC), summing to 38 min.", "BoltzTraP2, band interpolation and Boltzmann transport (104 atoms, 24 bands, 260 irreducible k-points): 7 s on 4 vCPUs (Intel Xeon).", "Together these used 10 vCPU-hours."]}}